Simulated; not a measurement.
{"formula": "Ca2CuTcO6", "space_group": "P2_1/c", "property": "orbital make-up of the electronic states", "method": {"name": "r²SCAN+U (U = 3 eV on Cu), with Löwdin's projections of the states", "program": "our DFT code", "known_error": "In our tests on eleven compounds of Cr to Ni, VASP's U, which acts on other orbitals than our DFT code's, gave the d states 1 to 9 points more of the valence edge, in one made the lowest empty state another band's, and moved the d states' centre up by up to 0.4 eV and the anion's p down by up to 0.6 in the five where those were compared, while another choice of orbitals often changes a share by 10 to 60% of itself."}, "notes": ["Our DFT code projects the states on free atoms' orbitals, made orthogonal by Löwdin's method, and our own script averages over energy, so counts and shares are approximate.", "A shell's centre is the mean energy of the middle 80% of its filled states, over all its element's atoms, and its marks are the means around their 10% and 90% points. Its count includes its share of the bonds, so a formally empty shell has one too.", "What a shell has below the lowest energy that is counted, as in the 2s bands of N, O and F, is left out, so its count can be short.", "Energies are from the valence-band top, and states are counted down to −12 eV. A shell may have gaps between its marks, so its centre is a mean and needn't be a level. Weight in a distant band can pull a mark far out, and the centre too.", "The U lowers the filled states of the shell that it acts on and raises the empty ones, so these figures depend on its size.", "The shares of the highest filled and the lowest empty state are means over any states that are degenerate with them. Those within 0.3 eV can differ, since a flatter band nearby can outweigh that state.", "The rest of the states lies in shells that aren't named, such as most elements' outer s, or in no orbital, as between the atoms. Most metals' empty p shells aren't projected on, so their neighbours' counts and shares take in part of that weight.", "The empty d shell of Ca is projected on for the shares, and not for the counts.", "The d shell of Ca is wide enough to take in part of the neighbours' states, so its weight in the filled states can be too high.", "The remaining notes are on the crystal's structure and ground state.", "r²SCAN+U can choose the wrong magnetic order, or give one to a crystal that really has none."], "caution": "The crystal's structure or ground state is in some doubt; see the notes after the results.", "structure": {"cell": {"a": 5.377, "b": 5.731, "c": 9.199, "beta": 126.11}, "sites": [["Ca", "4e", 0.2425, 0.0663, 0.7522], ["Cu", "2a", 0, 0, 0], ["Tc", "2d", 0.5, 0, 0.5], ["O", "4e", 0.171, 0.1727, 0.4546], ["O", "4e", 0.266, 0.7129, 0.4469], ["O", "4e", 0.3449, 0.0364, 0.25]], "relaxed_in": "r²SCAN+U (U = 3 eV on Cu)", "starting_structure": "a calculated one from the Alexandria database"}, "values": {"filled_shells": {"Cu 3d": {"electrons_per_atom": 9.2, "centre_eV": -4.16, "lower_mark_eV": -6.1, "upper_mark_eV": -2.0}, "Tc 4d": {"electrons_per_atom": 4.4, "centre_eV": -5.71, "lower_mark_eV": -7.1, "upper_mark_eV": -1.5}, "O 2p": {"electrons_per_atom": 5.0, "centre_eV": -3.76, "lower_mark_eV": -6.5, "upper_mark_eV": -1.9}}, "shares_within_0.3_eV_of_the_valence_band_top_percent": {"Tc 4d": 46, "O 2p": 43, "Cu 3d": 5, "Ca 3d": 2, "the rest": 4}, "shares_within_0.3_eV_of_the_conduction_band_bottom_percent": {"Tc 4d": 51, "O 2p": 38, "Cu 3d": 5, "Ca 3d": 2, "the rest": 4}, "shares_of_the_highest_filled_state_percent": {"Tc 4d": 47, "O 2p": 47, "Ca 3d": 1, "Cu 3d": 1, "the rest": 3}, "shares_of_the_lowest_empty_state_percent": {"Tc 4d": 53, "O 2p": 33, "Cu 3d": 6, "Ca 3d": 3, "the rest": 5}}, "ground_state": {"method": "r²SCAN+U", "program": "our DFT code", "energy_above_hull_meV_per_atom": 26, "magnetic_order": "ferrimagnetic"}, "notes_on_the_results": {"notes": ["The remaining notes are on the crystal's structure and ground state.", "The electrons with a U may settle in several states, and this is the lowest that a search found in this cell.", "The crystal has moments on Tc, which has no U, and in our tests on such compounds so narrow a gap in r²SCAN+U was typically a seventh of HSE06's."]}, "run_times": {"this_property": ["Our DFT code, r²SCAN+U single point with density of states, 2 runs (20 atoms, 120 k-points, 880-point k-mesh for the density of states, spin-polarised): 2.0 to 2.1 min each on 16 vCPUs (Intel Xeon).", "Of these, the runs added for the analysis of the shells (methods run: r²SCAN+U) used 34 vCPU-minutes.", "Of these, the runs added for the analysis of the band edges (methods run: r²SCAN+U) used 32 vCPU-minutes.", "A calculation may also rest on runs that weren't added for it."]}}